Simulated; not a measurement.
{"formula": "BaAl4Sb2O12", "space_group": "I4/m", "property": "Bader charges", "method": {"name": "r²SCAN, with Bader's analysis of the density", "program": "our DFT code", "known_error": "In our tests on over 100 crystals, our DFT code's and VASP's mean charges of an element differed by 0.01 e in the median, and by about 0.3 e at most, in perchlorates, where our DFT code's match a calculation with all the electrons."}, "notes": ["A Bader charge is not an oxidation state: in a salt it's usually smaller, and in an alloy it also counts how the atoms share the space.", "Our own script averages the atoms' charges, and gives any maximum of the density on a bond between two like atoms of a non-metal or metalloid to those atoms.", "The values leave out spin–orbit coupling.", "The remaining notes are on the crystal's structure and ground state.", "The gap in r²SCAN is typically 20 to 30% too narrow, by our tests."], "values": {"mean_charges_e": {"Ba": 1.69, "Al": 2.59, "Sb": 3.08, "O": -1.52}, "mean_basin_volumes_Å3": {"Ba": 24.7, "Al": 3.2, "Sb": 8.8, "O": 13.2}}, "structure": {"cell": {"a": 9.88, "c": 8.784}, "sites": [["Ba", "4e", 0, 0, 0.2153], ["Al", "16i", 0.1499, 0.3341, 0.1654], ["Sb", "8h", 0.1628, 0.6495, 0], ["O", "8h", 0.1495, 0.1997, 0], ["O", "8h", 0.1582, 0.4525, 0], ["O", "16i", 0.0382, 0.6688, 0.1743], ["O", "16i", 0.1564, 0.2024, 0.3315]], "relaxed_in": "r²SCAN", "starting_structure": "a calculated one from the Materials Project"}, "ground_state": {"method": "r²SCAN", "program": "our DFT code", "energy_above_hull_meV_per_atom": 0, "magnetic_order": "none"}, "run_times": {"this_property": ["Our DFT code, r²SCAN single point with Bader charges (38 atoms, 96 k-points): 17 s on 16 vCPUs (AMD EPYC)."]}}